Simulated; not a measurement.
{"formula": "Ag3AsO4", "space_group": "R3c", "property": "elastic stiffness", "method": {"name": "r²SCAN, from the stresses under strains of about 1% with the atoms relaxed, at 0 K", "program": "dft", "known_error": "In our tests of r²SCAN on semiconductors and insulators without moments, the bulk modulus was typically 6% from the measured one (167 crystals), and the shear modulus 4%, mostly too high (57)."}, "notes": ["The constants are the independent ones, in Voigt's notation, with x along a and y in the plane of a and b.", "The first three moduli are a polycrystal's, as Hill's means of Reuss's and Voigt's bounds, and they give the sound speeds and the Debye temperature. The hydrostatic bulk modulus is a single crystal's, in the limit of zero pressure. The minimum conductivity is Cahill's estimate of what vibrations alone would carry in the same solid fully disordered, at high temperature, and isn't the crystal's.", "An elastically stable crystal can still have unstable vibrations.", "The remaining notes are on the crystal's structure and ground state.", "r²SCAN puts Cu's and Ag's filled d levels too high, so such a compound's gap is typically 0.8 to 1.5 eV too narrow, and can close."], "caution": "The crystal's structure or ground state is in some doubt; see the notes after the results.", "values": {"bulk_modulus_GPa": 77.8, "shear_modulus_GPa": 12.2, "young_modulus_GPa": 34.8, "poisson_ratio": 0.43, "elastically_stable": true, "elastic_constants_GPa": {"C11": 89.8, "C12": 66.1, "C13": 74.7, "C33": 93.5, "C44": 16.9, "C14": 3.2}, "density_g_per_cm3": 6.63, "hydrostatic_bulk_modulus_GPa": 77.4, "bulk_modulus_bounds_GPa": [77.4, 78.2], "shear_modulus_bounds_GPa": [11.4, 13.0], "universal_anisotropy_index": 0.7, "bulk_over_shear_modulus": 6.38, "young_moduli_along_x_y_z_GPa": [27.8, 27.8, 21.9], "linear_compressibilities_along_x_y_z_per_TPa": [5.5, 5.5, 1.9], "longitudinal_sound_speed_km_per_s": 3.77, "transverse_sound_speed_km_per_s": 1.36, "mean_sound_speed_km_per_s": 1.54, "debye_temperature_K": 188, "minimum_lattice_thermal_conductivity_W_per_m_K": 0.61}, "measured": ["Measured on Ag3AsO4 (P-43n): density 6.657 g/cm³.", "Measured on Ag3AsO4 (phase not stated): density 6.657 g/cm³ (298 K, cubic)."], "structure": {"cell": {"a": 8.695, "c": 10.609}, "sites": [["Ag", "18b", 0.0305, 0.2667, 0], ["As", "6a", 0, 0, 0.237], ["O", "6a", 0, 0, 0.396], ["O", "18b", 0.2123, 0.0951, 0.1814]], "relaxed_in": "r²SCAN", "starting_structure": "a calculated one from the Alexandria database"}, "ground_state": {"method": "r²SCAN", "program": "dft", "energy_above_hull_meV_per_atom": 7, "magnetic_order": "none"}, "notes_on_the_results": {"notes": ["The remaining notes are on the crystal's structure and ground state.", "The crystal lies 7 meV per atom above another structure of this formula, one built by analogy with a form of Ag₃VO₄, in space group C2/c."]}, "run_times": {"this_property": ["r²SCAN relaxation in a fixed cell for the elastic constants, 4 runs (16 atoms, 11×11×11 k-mesh): from 6.9 min (6 steps) to 9.0 min (7 steps) on 16 vCPUs (AMD EPYC), summing to 33 min."]}}